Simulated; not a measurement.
{"formula": "TaNbVO6", "space_group": "P-31c", "property": "dielectric response", "method": {"name": "r²SCAN+U (U = 1 eV on V) finite displacements for the vibrations and the Born charges, by forces and Berry phases, and HSE06 perturbation theory for the electronic permittivity, at 0 K, in its magnetic order and averaged over that order's domains", "program": "dft", "known_error": "In our tests of this method on magnetic insulators in which HSE06 gave a value, most of them with a U, the electronic permittivity was typically 5% from the measured one (12 crystals, whose mean errors reached 10%), and the static one typically 7% (15, many measured at room temperature, whose mean errors reached 21%)."}, "notes": ["Perturbation theory here doesn't take r²SCAN with spin, so the electronic permittivity is HSE06's, on the same structure.", "The indices and the reflectance, at normal incidence, hold well below the gap and above the vibrations, and the polarisability is by Clausius and Mossotti's relation. A single permittivity is a mean over directions, and the single index and the reflectance follow from the mean electronic permittivity. The principal indices are listed lowest first, and the birefringence is their spread.", "Tensors have x along a and y in the plane of a and b, and a Born tensor is that of the atom at its site's listed position, with a row for each direction of the field.", "The listed frequencies are harmonic, at Γ and transverse, with each degenerate set given once. Stability away from Γ wasn't calculated.", "The values leave out spin–orbit coupling.", "The remaining notes are on the crystal's structure and ground state.", "In our tests on oxides, the gap in r²SCAN with a U missed measured ones by 0.5 eV on average, and was about as often too wide as too narrow.", "r²SCAN+U can choose the wrong magnetic order, or give one to a crystal that really has none."], "caution": "Some of these results are doubtful; see the notes after them.", "values": {"static_permittivity": 171, "electronic_permittivity": 7.25, "ionic_permittivity": 164, "refractive_index": 2.69, "principal_refractive_indices": [2.56, 2.755, 2.755], "birefringence": 0.195, "reflectance_below_the_gap": 0.21, "electronic_polarisability_Å3_per_formula_unit": 16.2, "static_permittivity_tensor": [[143, 0, 0], [0, 143, 0], [0, 0, 227]], "electronic_permittivity_tensor": [[7.59, 0, 0], [0, 7.59, 0], [0, 0, 6.56]], "born_charges_e": [{"site": "Ta", "mean": 8.62, "tensor": [[9.19, 0, 0], [0, 9.19, 0], [0, 0, 7.48]]}, {"site": "Nb", "mean": 8.63, "tensor": [[8.23, 0.58, 0], [-0.58, 8.23, 0], [0, 0, 9.44]]}, {"site": "V", "mean": 0.84, "tensor": [[0.53, 0, 0], [0, 0.53, 0], [0, 0, 1.48]]}, {"site": "O", "mean": -3.02, "tensor": [[-2.16, 0.44, 0.9], [0, -3.83, -1.73], [0.28, -2.25, -3.07]]}], "infrared_active_frequencies_cm-1": [71, 76, 208, 214, 233, 298, 311, 356, 374, 412, 421, 423, 513, 562], "permittivity_that_each_adds": [74.9, 66.3, 6.42, 4.07, 2.57, 2.65, 0.1, 0.06, 1.41, 0.96, 0.49, 2.04, 0.01, 1.56], "other_optical_frequencies_cm-1": [138, 140, 211, 231, 267, 300, 326, 390, 397, 411, 441, 451, 459, 465, 474, 539, 588, 769, 777, 817], "highest_polar_longitudinal_frequency_cm-1": 782}, "structure": {"cell": {"a": 5.063, "c": 9.055}, "sites": [["Ta", "2c", "1/3", "2/3", 0.25], ["Nb", "2b", 0, 0, 0], ["V", "2d", "2/3", "1/3", 0.25], ["O", "12i", 0.0162, 0.3318, 0.1265]], "relaxed_in": "r²SCAN+U (U = 1 eV on V)", "starting_structure": "a calculated one from the Alexandria database"}, "ground_state": {"method": "r²SCAN+U", "program": "dft", "energy_above_hull_meV_per_atom": 39, "magnetic_order": "antiferromagnetic"}, "notes_on_the_results": {"notes": ["Those differ slightly, which adds to the error of any difference between the runs, and can by itself fail a check.", "Of the 164 that the ions add to the mean permittivity, 74.9 comes from the vibration at 71 cm⁻¹ (kinetic energy 51% Nb, 21% Ta and 21% O) and 66.3 from that at 76 cm⁻¹ (34% O, 31% V and 26% Ta). The polar vibrations' mean frequency, weighted by what each adds and taken over inverse squares, is 78 cm⁻¹.", "The lowest optical vibration's kinetic energy is 51% Nb, 21% Ta and 21% O, and the highest one's 100% O.", "Where the gap without exact exchange is narrow or closed, as it is here, HSE06's electronic permittivity can be far off.", "The structure's symmetry forbids piezoelectricity.", "For comparison, the crystal was relaxed again and calculated wholly in PBEsol, with a U of 2.4 eV on V. Its volume there is 0.9% smaller. Its gap on the k-mesh is then 0.81 eV. That gives a mean electronic permittivity of 10.25 and a static one of 122, with the lowest vibration at 78 cm⁻¹. That relaxation, and any run in PBEsol with phonons or Berry phases, count in this record's times, but not in its values."]}, "run_times": {"this_property": ["r²SCAN+U finite-difference Γ-point phonons with their ground state (36 atoms, 54 k-points, spin-polarised): 37 min on 16 vCPUs (Intel Xeon).", "r²SCAN+U single point with Berry-phase polarisation, 28 runs (36 atoms, 160 k-points, spin-polarised): 34 s to 4.9 min each on 16 vCPUs, summing to 88 min.", "HSE06 single point (36 atoms, 24 k-points, spin-polarised): 99 s on 16 vCPUs (Intel Xeon).", "HSE06 DFPT permittivity and Born charges with their ground state (36 atoms, 24 k-points, further k-points of its own for the field's response, spin-polarised): 18 min on 32 vCPUs (AMD EPYC).", "r²SCAN+U finite-difference Γ-point phonons with their ground state (36 atoms, 224 k-points, spin-polarised): 4.0 h on 16 vCPUs (Intel Xeon).", "PBEsol+U single point (36 atoms, 24 k-points, spin-polarised): 70 s on 4 vCPUs (Intel Xeon).", "PBEsol+U single point, 2 runs (36 atoms, spin-polarised): 46 s (90 k-points) and 57 s (128 k-points) on 16 vCPUs (Intel Xeon).", "PBEsol+U relaxation (36 atoms, 54 k-points, spin-polarised, 5 steps): 49 s on 16 vCPUs (Intel Xeon).", "PBEsol+U single point with band energies, 3 runs (36 atoms, 90 k-points, spin-polarised): from 52 s (bands at 13 k-points) to 92 s (bands at 135 k-points) on 16 vCPUs (Intel Xeon), summing to 3.5 min.", "PBEsol+U DFPT Γ-point phonons, permittivity and Born charges with their ground state (36 atoms, 54 k-points, further k-points of its own for the field's response, spin-polarised): 15 min on 16 vCPUs (Intel Xeon).", "PBEsol+U DFPT Γ-point phonons with their ground state (36 atoms, 224 k-points, spin-polarised): 27 min on 16 vCPUs (AMD EPYC).", "Together these used 121 vCPU-hours."]}}